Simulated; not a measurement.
{"formula": "Ba2TiS4", "space_group": "Pnma", "property": "point defect", "of": {"defect": "Cl on S's site", "site": ["S", "4c", 0.0187, 0.25, 0.9067]}, "method": {"name": "HSE06 supercell at one k-point, with the atoms held where r²SCAN+rVV10 left them after a search in PBEsol, and corrected for its size", "program": "VASP 6.6.1, with our DFT code for the band gap and the permittivities, and pydefect 0.10.1 for the correction"}, "notes": ["Only the nearest neighbours are listed, so longer bonds may be left out.", "The remaining notes are on the crystal's structure and ground state.", "The gap in r²SCAN+rVV10 is typically 20 to 30% too narrow, by our tests."], "caution": "Some of these results are doubtful; see the notes after them.", "structure": {"cell": {"a": 9.083, "b": 6.815, "c": 12.329}, "sites": [["Ba", "4c", 0.0246, 0.25, 0.1734], ["Ba", "4c", 0.367, 0.25, 0.9168], ["Ti", "4c", 0.2721, 0.25, 0.5737], ["S", "4c", 0.0187, 0.25, 0.9067], ["S", "4c", 0.1927, 0.25, 0.4009], ["S", "8d", 0.1672, 0.5096, 0.6503]], "relaxed_in": "r²SCAN+rVV10", "starting_structure": "a measured one from the Crystallography Open Database"}, "values": {"host_band_gap_eV": 2.96, "stable_charges": [1, 0], "further_charges_may_be_stable": true, "transition_levels": [{"charges": "+1/0", "above_valence_band_eV": 2.26, "below_conduction_band_eV": 0.7}]}, "ground_state": {"method": "r²SCAN+rVV10", "program": "our DFT code", "energy_above_hull_meV_per_atom": 0, "magnetic_order": "none"}, "notes_on_the_results": {"notes": ["Charges from +1 to −1 were calculated, in a supercell of 56 atoms whose images lie 11.4 Å apart. There, at one mean-value k-point, away from Γ, VASP relaxed eleven defect structures with PBEsol, and then, with r²SCAN+rVV10, the best at each charge that the defect held. A relaxation stops, often at its first step in the second functional, once it is predicted to gain under 4 meV more in the first or 8 meV in the second, and that gain is counted. One that runs out of steps may have up to 50 meV left. The size correction (after Kumagai and Oba) uses a static permittivity of 12 to 20 by axis. Of three sites it is on the one that is lowest at a charge of +1, by 0.02 and 0.05 eV in PBEsol. Its other charges were started only there, and on another site its levels may differ.", "VASP then ran HSE06 on three of the defect's structures and on the perfect cell, with the atoms held. Those are the states that were stable in r²SCAN or might become so, and the hybrid hasn't tested any other charge. The valence-band top is the perfect cell's highest level, moved by r²SCAN's step from its k-point to the true top, and the gap of 3.0 eV is HSE06's by our DFT code.", "As the Fermi level rises through the gap, the defect's charge goes from +1 to 0. (+1/0) lies 2.26 eV above the valence-band top and 0.70 eV below the conduction-band bottom. No negative state was found to be stable in the gap (but no starting structure put a second electron into the first one's distortion).", "Counting from the valence-band top, the study from r²SCAN+rVV10's energies, in the same gap, has (+1/0) at 2.25 eV. That study's energy at a charge of 0 isn't plain r²SCAN's, whose self-interaction tends to spread a carrier. The trapped electron's energy is taken from its orbital, as calculated in the same structure without that carrier.", "At a charge of +1, it has 1 Ti at 2.33 Å and 2 Ba at 3.22 to 3.34 Å, where S had 1 Ti at 2.25 Å and 2 Ba at 3.17 to 3.29 Å. At a charge of 0, with one unpaired electron and 92% of the atoms' spin on one Ti, it has 1 Ti at 2.39 Å and 2 Ba at 3.11 to 3.28 Å, where S had 1 Ti at 2.25 Å and 2 Ba at 3.17 to 3.29 Å.", "With self-interaction taken out, the study in r²SCAN traps an electron 0.71 eV from the conduction-band bottom, at a charge of 0. Methods can differ by half an eV or more on such a carrier, even on one structure.", "At a charge of −1 the extra electrons spread widely from each of the search's usual starting structures that settled in PBEsol, whose conduction band lies too low. So three distorted starting structures were relaxed again at a k-point where that band lies 0.13 eV higher. None gave a settled structure with those electrons localised in the gap. A DX centre isn't ruled out.", "HSE06 often makes so wide a gap too narrow, by a few tenths of an eV or, in the widest, by over 2 eV, so levels may lie further from one edge or both than is given, and one just inside the true gap may be missed.", "The remaining notes are on the crystal's structure and ground state.", "Learned potentials relaxed some other structures of this formula and put them higher, and DFT didn't calculate them, so one may still be lower."], "on_the_method": {"known_error": "Twenty donors' levels were 0.13 eV from measured ones on average, but the eight deeper than 0.1 eV were 0.3 off and the worst 1.2."}}, "run_times": {"this_property": ["Our DFT code, r²SCAN single point (28 atoms, 18 k-points): 20 s on 4 vCPUs (AMD EPYC).", "Our DFT code, r²SCAN single point (28 atoms, 48 k-points): 13 s on 16 vCPUs (AMD EPYC).", "Our DFT code, r²SCAN single point with band energies, 2 runs (28 atoms, 18 k-points): 13 s (bands at 19 k-points) and 23 s (bands at 44 k-points) on 16 vCPUs (AMD EPYC).", "Our DFT code, HSE06 single point with band energies (28 atoms, 18 k-points, bands at 1 k-point): 3.7 min on 32 vCPUs (AMD EPYC).", "Our DFT code, r²SCAN single point with band energies (28 atoms, 32 k-points, bands at 4 k-points): 14 s on 16 vCPUs (AMD EPYC).", "Our DFT code, r²SCAN DFPT Γ-point phonons, permittivity and Born charges with their ground state (28 atoms, 24 k-points, further k-points of its own for the field's response): 1.8 min on 16 vCPUs (AMD EPYC).", "pydefect, finite-size charge corrections, 14 runs: 2 to 3 s each on 4 vCPUs, summing to 32 s.", "Its runs, timed or not, include those on the perfect crystal, and the semilocal search for the defect's structures."]}}